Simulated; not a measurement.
{"formula": "Rb3AcBi2O6", "space_group": "P-3m1", "property": "band gap", "method": {"name": "HSE06, without phonons or spin–orbit coupling, but for the values that name the coupling", "program": "dft", "known_error": "In our tests on crystals other than halides to which it gave 4 to 6 eV, HSE06 missed 14 measured band gaps by 0.4 eV on average, nearly always too narrow, and 28 edges of absorption by as much, either way."}, "notes": ["HSE06's band edges were sought on its k-mesh, at points where the ground state's bands lie at or near their edges, and where its own levels pointed to a narrower gap. So a place that symmetry doesn't fix is usually taken from those bands, and is only rough.", "The change that spin–orbit coupling makes to the gap is from HSE06 made self-consistent with it.", "Coordinates of k are in the reciprocal axes of the conventional cell."], "structure": {"cell": {"a": 6.485, "c": 7.543}, "sites": [["Rb", "1a", 0, 0, 0], ["Rb", "2d", "1/3", "2/3", 0.3646], ["Bi", "2d", "1/3", "2/3", 0.8345], ["Ac", "1b", 0, 0, 0.5], ["O", "6i", 0.176, 0.824, 0.6978]], "relaxed_in": "r²SCAN", "starting_structure": "a calculated one from the Alexandria database"}, "values": {"band_gap_eV": 4.01, "gap_type": "indirect", "valence_top_at": "L", "conduction_bottom_at": "K", "least_direct_gap_eV": 4.27, "least_direct_gap_at": "near k = (0.37, 0.26, 0)", "band_gap_with_spin_orbit_eV": 3.99, "least_direct_gap_with_spin_orbit_eV": 4.14}, "ground_state": {"method": "r²SCAN", "program": "dft", "energy_above_hull_meV_per_atom": 0, "band_gap_eV": 3.34, "band_gap_with_spin_orbit_eV": 3.31, "magnetic_order": "none"}, "run_times": {"this_property": ["HSE06 single point with band energies, 2 runs (12 atoms, 18 k-points): 12 s (bands at 5 k-points) and 23 s (bands at 2 k-points) on 16 vCPUs.", "HSE06+SOC single point with band energies (12 atoms, 18 k-points, bands at 2 k-points): 4.4 min on 32 vCPUs (Intel Xeon).", "Together these used 2.5 vCPU-hours."]}}